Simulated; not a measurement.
{"formula": "CrTiVS4", "space_group": "Cm", "property": "magnetic ground state among collinear orders", "method": {"name": "r²SCAN", "program": "dft", "known_error": "On insulators without a U in our tests, it told rightly whether a magnet has a net moment or is an antiferromagnet in 124 of 135, missed measured ordered moments by 0.4 μB on average, and gave an order to 9 of 22 that really have none. Its competing phases and elements may have used one too. Put on one zero, their energies agreed within 0.13 meV per atom in nine of ten, but about one magnetic run in fifty ended in another state."}, "notes": ["The moments are spins alone, and a site's is that within a sphere whose radius is about 0.4 of its atom's shortest bond.", "A label such as S3 counts that element's sites, in the structure's order."], "caution": "Some of these results are doubtful; see the notes after them.", "structure": {"cell": {"a": 12.808, "b": 3.474, "c": 6.031, "beta": 117.1}, "sites": [["Cr", "2a", 0, 0, 0], ["Ti", "2a", 0.4828, 0, 0.4402], ["V", "2a", 0.7367, 0, 0.7228], ["S", "2a", 0.1089, 0, 0.7526], ["S", "2a", 0.3775, 0, 0.7042], ["S", "2a", 0.6203, 0, 0.2635], ["S", "2a", 0.8637, 0, 0.1682]], "relaxed_in": "r²SCAN", "starting_structure": "a calculated one from the Open Quantum Materials Database"}, "values": {"magnetic_order": "antiferromagnetic", "kind_of_order_is_decided_in_this_method": true, "net_moment_μB_per_formula_unit": 0.0, "site_moments_μB": {"Cr": [2.61, -2.61], "Ti": [0.57, -0.57], "V": [2.09, -2.09], "S3": [0.03, -0.03]}, "list_of_orders": [{"order": "the ground state's order (spins opposed in all of the Cr–V pairs at 3.11 Å, none of the Cr–Cr pairs at 3.47 Å, none of the Cr–V pairs at 4.38 Å, all at 4.66 Å and none of the Cr–Cr pairs at 6.02 Å)", "energy_meV_per_magnetic_atom": -26}, {"order": "spins opposed in all of the Cr–V pairs at 3.11 Å, all of the Cr–Cr pairs at 3.47 Å, half of the Cr–V pairs at 4.38 Å, none at 4.66 Å and none of the Cr–Cr pairs at 6.02 Å (0.4 μB on Ti)", "energy_meV_per_magnetic_atom": -12.4}, {"order": "spins opposed in all of the Cr–V pairs at 3.11 Å, none of the Cr–Cr pairs at 3.47 Å, all of the Cr–V pairs at 4.38 Å, all at 4.66 Å and all of the Cr–Cr pairs at 6.02 Å", "energy_meV_per_magnetic_atom": -12.3}, {"order": "parallel spins on Cr and V with Ti opposed (0.4 μB on Ti)", "energy_meV_per_magnetic_atom": 0}, {"order": "Cr opposed to V (spins opposed in all of the Cr–V pairs at 3.11 Å, none of the Cr–Cr pairs at 3.47 Å, all of the Cr–V pairs at 4.38 Å, all at 4.66 Å and none of the Cr–Cr pairs at 6.02 Å)", "energy_meV_per_magnetic_atom": 23}]}, "ground_state": {"method": "r²SCAN", "program": "dft", "energy_above_hull_meV_per_atom": 32}, "notes_on_the_results": {"notes": ["By their coarse meshes of k-points, the list's energies can be several meV off.", "Spins are opposed in all of the Ti–V pairs at 2.90 Å and in all of the Cr–V pairs at 3.01 Å. The spins form alternating (101) layers, 2.1 Å apart.", "This is the lowest state found from 14 collinear starts. The list's distances and energies, per Cr or Ti or V atom, are from rougher runs with fewer k-points, on the structure relaxed from parallel spins. With the two compared states relaxed and with the full k-points, this state lies 33 meV per Cr or Ti or V atom below the state whose large Cr and V spins are parallel. The list leaves out further states, from −6.1 up.", "Calculated moments can open a gap as narrow as this crystal's in one that is really a metal, as r²SCAN's do in TaSe₂, though a real gap may also be wider."]}}